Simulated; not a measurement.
{"material": "amorphous Ta₀.₆La₀.₄O₂.₁ on Si₃Ge", "family": "amorphous insulators on silicon, germanium and other cubic channels", "design": {"channel": "Si3Ge", "host": "Ta", "guest": "La", "share": 0.4, "nitrogen": 0}, "what": "one periodic stack of amorphous Ta₀.₆La₀.₄O₂.₁ and Si₃Ge(001), with two interfaces", "formula": "La14Ta20Ge24O87Si64", "method": "A stack is periodic, with two abrupt interfaces on Si₃Ge(001), and has no native oxide, interlayer, hydrogen or fixed charge. The insulator has just enough extra anions to take the electrons of the faces' cut bonds. The channel is an unstrained, ordered cell of eight atoms, and not a random alloy. The insulator was melted and quenched between the faces by the learned potential PET-MAD, with every mass set to 25 u, under restraints that keep the channel whole, its back bonds free of anions, the anions apart and the film unpolarised. Then r²SCAN relaxed it for up to about eight steps at one k-point, with the channel's inner planes held, and lined up the two sides by the potentials at their atoms. The insulator's edges are medians over 6 cells of the glass alone, which PET-MAD quenched and r²SCAN relaxed. They are from PBE0 with 1/ε∞ of exact exchange, in one snapshot of PET-MAD's zero-point and 300 K vibrations. The channel's edges are HSE06's at r²SCAN's lattice, with the valence edge raised as spin–orbit coupling raises r²SCAN's. The code is our DFT code, but for the channel's lattice and spin–orbit shift and the glass's ε∞, which are VASP's.", "check_against_measurements": {"summary": "This method failed its check, against internal photoemission from one group on 12 channels and photoemission from seven groups on silicon. Between channels, a change in the insulator's conduction edge over the channel's valence edge was 0.68 eV off (root mean square), where 0.5 was allowed and predicting no change gives 0.70. A change of insulator was 0.69 eV off for electrons, against 0.64, and 0.87 for holes, against 0.92. Without silica, both were about twice as far off as predicting no change. Against internal photoemission, the conduction edges of insulators other than silica lay 0.5 eV too low on silicon, on average, and 0.5 eV too high on germanium. Barriers for holes were 0.7 eV too high on average, and Al₂O₃'s and HfO₂'s on silicon 0.9 to 2.3 eV too high. Nine of the alloy channels weren't compared, SiGe among them. The channel's gap, which the barrier for electrons subtracts, is unchecked, as are the density, the permittivity and the bonds.", "properties": {}}, "caveats": ["The potential feels no long-range field, and it sets where the ions near the interface end up, and so the interface's dipole. Melting eight pairs again in r²SCAN moved their mean barriers by up to 0.7 eV, and the standard errors leave that out.", "A stack has a gap if r²SCAN gives it over 0.3 eV at its one k-point. The others are averaged in, and the mean is unsound if they are the majority.", "By our own rule, a cell is partly crystallised if its cations' strongest Bragg peak is over half a perfect crystal's. Glassy ones have 0.15 to 0.4 of it, and some lie between.", "The hybrid's gaps of these glasses can miss those of real films by about 2 eV either way. Silica's is 9.9 eV against a measured 8.9 (Afanas'ev and Stesmans, 2000)."], "against_photoemission": "This very pair wasn't compared. In the check's Ta₂O₅ on Si, the barrier for holes is 0.53 eV above one group's measured value. This design may miss by another amount.", "this_stack": {"electron_barrier_ev": 2.137, "hole_barrier_ev": 2.814, "r2scan_gap_at_one_k_point_ev": 1.207}, "mean_of_all_stacks": {"electron_barrier_ev": 1.637, "hole_barrier_ev": 3.313, "percent_with_a_gap": 100.0}, "partly_crystallised": false, "strongest_bragg_peak_of_the_cations": 0.354, "mean_atom_of_the_channel_faces": {"bonds_to_insulator_anions": 2.0, "bonds_to_insulator_cations": 0.0, "bonds_along_the_face": 0.0, "share_with_under_four_bonds": 0.0}, "largest_force_left_ev_angstrom": 0.075, "quench_ps": 14.4, "structure_from_learned_potential": {"lattice_angstrom": [[10.99, 0.0, 0.0], [0.0, 10.99, 0.0], [0.0, 0.0, 33.337]], "sites_fractional": [["Si", 0.972, 0.9851, 0.4085], ["Si", 0.2667, 0.2701, 0.4108], ["Si", 0.0356, 0.505, 0.4147], ["Si", 0.23, 0.7244, 0.4129], ["Si", 0.529, 0.0269, 0.4137], ["Si", 0.7458, 0.2193, 0.4129], ["Si", 0.4582, 0.4903, 0.416], ["Si", 0.7732, 0.7759, 0.4151], ["Ge", 0.126, 0.3708, 0.3681], ["Si", 0.3834, 0.1297, 0.3732], ["Ge", 0.1212, 0.8696, 0.373], ["Si", 0.3716, 0.6264, 0.3696], ["Ge", 0.6227, 0.3776, 0.3801], ["Si", 0.8715, 0.122, 0.3663], ["Ge", 0.626, 0.8734, 0.3726], ["Si", 0.8822, 0.6239, 0.3778], ["Si", 0.9981, 0.248, 0.3283], ["Ge", 0.2525, 0.0014, 0.3319], ["Si", 0.997, 0.745, 0.3309], ["Ge", 0.251, 0.5014, 0.3274], ["Si", 0.5037, 0.2553, 0.3316], ["Ge", 0.7455, 0.9961, 0.3274], ["Si", 0.4998, 0.7507, 0.3303], ["Ge", 0.7512, 0.5011, 0.3343], ["Si", 0.1236, 0.1264, 0.2885], ["Si", 0.3764, 0.3736, 0.2885], ["Si", 0.1236, 0.6264, 0.2885], ["Si", 0.3764, 0.8736, 0.2885], ["Si", 0.6236, 0.1264, 0.2885], ["Si", 0.8764, 0.3736, 0.2885], ["Si", 0.6236, 0.6264, 0.2885], ["Si", 0.8764, 0.8736, 0.2885], ["Si", 0.9986, 0.0014, 0.2482], ["Si", 0.2514, 0.2486, 0.2482], ["Si", 0.9986, 0.5014, 0.2482], ["Si", 0.2514, 0.7486, 0.2482], ["Si", 0.4986, 0.0014, 0.2482], ["Si", 0.7514, 0.2486, 0.2482], ["Si", 0.4986, 0.5014, 0.2482], ["Si", 0.7514, 0.7486, 0.2482], ["Ge", 0.1236, 0.3736, 0.207], ["Si", 0.3764, 0.1264, 0.207], ["Ge", 0.1236, 0.8736, 0.207], ["Si", 0.3764, 0.6264, 0.207], ["Ge", 0.6236, 0.3736, 0.207], ["Si", 0.8764, 0.1264, 0.207], ["Ge", 0.6236, 0.8736, 0.207], ["Si", 0.8764, 0.6264, 0.207], ["Si", 0.9986, 0.2486, 0.1648], ["Ge", 0.2514, 0.0014, 0.1648], ["Si", 0.9986, 0.7486, 0.1648], ["Ge", 0.2514, 0.5014, 0.1648], ["Si", 0.4986, 0.2486, 0.1648], ["Ge", 0.7514, 0.0014, 0.1648], ["Si", 0.4986, 0.7486, 0.1648], ["Ge", 0.7514, 0.5014, 0.1648], ["Si", 0.1236, 0.1264, 0.1236], ["Si", 0.3764, 0.3736, 0.1236], ["Si", 0.1236, 0.6264, 0.1236], ["Si", 0.3764, 0.8736, 0.1236], ["Si", 0.6236, 0.1264, 0.1236], ["Si", 0.8764, 0.3736, 0.1236], ["Si", 0.6236, 0.6264, 0.1236], ["Si", 0.8764, 0.8736, 0.1236], ["Si", 0.0053, 0.9955, 0.0832], ["Si", 0.2501, 0.2506, 0.0833], ["Si", 0.9985, 0.5014, 0.0836], ["Si", 0.2522, 0.7505, 0.0818], ["Si", 0.4952, 0.0043, 0.0806], ["Si", 0.7486, 0.249, 0.0826], ["Si", 0.5029, 0.4978, 0.083], ["Si", 0.7425, 0.7549, 0.0848], ["Ge", 0.12, 0.3722, 0.0421], ["Si", 0.3753, 0.1377, 0.0393], ["Ge", 0.1278, 0.872, 0.0375], ["Si", 0.3826, 0.6266, 0.0428], ["Ge", 0.6188, 0.3658, 0.039], ["Si", 0.8783, 0.1221, 0.0452], ["Ge", 0.6154, 0.8697, 0.0393], ["Si", 0.8718, 0.6331, 0.0473], ["Si", 0.0087, 0.2289, 0.0034], ["Ge", 0.2335, 0.0321, 0.9951], ["Si", 0.9708, 0.7622, 0.0031], ["Ge", 0.2648, 0.4901, 0.0024], ["Si", 0.4714, 0.2757, 0.9935], ["Ge", 0.7744, 0.9784, 0.0027], ["Si", 0.5177, 0.721, 0.9969], ["Ge", 0.746, 0.5133, 0.0033], ["La", 0.0972, 0.3205, 0.8304], ["Ta", 0.2255, 0.0343, 0.8156], ["O", 0.4726, 0.5081, 0.8114], ["O", 0.1698, 0.9496, 0.5401], ["O", 0.1395, 0.1761, 0.7057], ["O", 0.9825, 0.2552, 0.8875], ["O", 0.3668, 0.3769, 0.9823], ["O", 0.0125, 0.3726, 0.7452], ["O", 0.1536, 0.819, 0.9347], ["O", 0.6323, 0.6782, 0.6774], ["O", 0.2914, 0.6785, 0.5379], ["Ta", 0.1155, 0.6583, 0.9244], ["O", 0.2324, 0.9228, 0.7734], ["Ta", 0.8398, 0.5738, 0.807], ["O", 0.8857, 0.9607, 0.8745], ["O", 0.737, 0.0328, 0.9542], ["Ta", 0.6952, 0.9903, 0.9015], ["O", 0.0284, 0.0613, 0.4469], ["O", 0.7016, 0.737, 0.4543], ["O", 0.2189, 0.5601, 0.9579], ["O", 0.8706, 0.7392, 0.6334], ["O", 0.7752, 0.4227, 0.6758], ["La", 0.7456, 0.5566, 0.6318], ["O", 0.0912, 0.129, 0.7998], ["O", 0.683, 0.8971, 0.8376], ["Ta", 0.3302, 0.9687, 0.6702], ["O", 0.6272, 0.6218, 0.9869], ["La", 0.4107, 0.2487, 0.8914], ["O", 0.7297, 0.1448, 0.8791], ["O", 0.2762, 0.6226, 0.8036], ["O", 0.7625, 0.6306, 0.8549], ["O", 0.875, 0.8836, 0.4247], ["Ta", 0.0182, 0.0431, 0.7019], ["O", 0.2822, 0.7881, 0.453], ["O", 0.1501, 0.2619, 0.6071], ["Ta", 0.8553, 0.794, 0.8646], ["O", 0.8869, 0.7639, 0.8077], ["O", 0.141, 0.6077, 0.4289], ["La", 0.261, 0.9881, 0.4804], ["O", 0.473, 0.7551, 0.9525], ["O", 0.0806, 0.7044, 0.6873], ["O", 0.2526, 0.6581, 0.885], ["O", 0.2948, 0.5214, 0.6114], ["O", 0.563, 0.9941, 0.7755], ["O", 0.5257, 0.7418, 0.7738], ["O", 0.9862, 0.7196, 0.8864], ["La", 0.6298, 0.6064, 0.9117], ["O", 0.1339, 0.4493, 0.5505], ["O", 0.2957, 0.98, 0.6138], ["O", 0.559, 0.6657, 0.5413], ["O", 0.7305, 0.809, 0.9076], ["O", 0.0221, 0.4945, 0.9064], ["O", 0.8445, 0.2422, 0.4496], ["La", 0.5126, 0.7611, 0.4829], ["O", 0.5486, 0.2637, 0.8387], ["Ta", 0.0303, 0.7035, 0.6357], ["Ta", 0.9063, 0.382, 0.9185], ["O", 0.6397, 0.1217, 0.4264], ["O", 0.4029, 0.4552, 0.5373], ["O", 0.7694, 0.3888, 0.8827], ["Ta", 0.2874, 0.8301, 0.568], ["O", 0.5176, 0.2257, 0.9517], ["O", 0.4684, 0.4857, 0.8946], ["O", 0.3951, 0.7442, 0.6033], ["Ta", 0.3769, 0.5381, 0.7643], ["O", 0.5309, 0.9961, 0.9006], ["O", 0.3495, 0.1546, 0.7894], ["O", 0.4641, 0.9756, 0.4535], ["O", 0.5146, 0.5491, 0.7293], ["O", 0.2787, 0.0304, 0.9442], ["O", 0.161, 0.9323, 0.8566], ["O", 0.03, 0.414, 0.4549], ["O", 0.5384, 0.5321, 0.614], ["O", 0.5818, 0.2452, 0.7449], ["O", 0.2294, 0.1593, 0.866], ["O", 0.1813, 0.9418, 0.6916], ["Ta", 0.4421, 0.5854, 0.5708], ["O", 0.2851, 0.3911, 0.7523], ["La", 0.1331, 0.7555, 0.7555], ["O", 0.4097, 0.092, 0.7013], ["O", 0.2919, 0.6384, 0.7263], ["La", 0.348, 0.8616, 0.9039], ["La", 0.2501, 0.5009, 0.497], ["O", 0.9845, 0.9148, 0.7374], ["Ta", 0.4757, 0.1229, 0.7542], ["O", 0.785, 0.184, 0.7992], ["La", 0.785, 0.3273, 0.7336], ["Ta", 0.1518, 0.4321, 0.6051], ["Ta", 0.5265, 0.8485, 0.819], ["La", 0.0948, 0.0723, 0.5917], ["O", 0.0001, 0.6631, 0.9693], ["O", 0.4574, 0.5672, 0.457], ["O", 0.8826, 0.1285, 0.7211], ["Ta", 0.7129, 0.2731, 0.8406], ["O", 0.1984, 0.2239, 0.4527], ["O", 0.2731, 0.4071, 0.8556], ["O", 0.161, 0.4215, 0.6711], ["O", 0.8879, 0.8725, 0.9852], ["O", 0.3918, 0.8994, 0.5288], ["O", 0.1311, 0.7958, 0.6006], ["O", 0.7607, 0.4192, 0.8048], ["La", 0.0757, 0.0495, 0.9057], ["Ta", 0.6492, 0.6943, 0.7324], ["O", 0.4881, 0.7257, 0.8581], ["O", 0.0133, 0.538, 0.618], ["Ta", 0.3616, 0.5514, 0.855], ["O", 0.985, 0.0229, 0.6481], ["O", 0.7893, 0.4875, 0.9523], ["Ta", 0.0141, 0.2333, 0.4662], ["O", 0.4174, 0.8362, 0.6815], ["O", 0.7808, 0.5973, 0.7521], ["O", 0.0234, 0.2034, 0.5178], ["O", 0.3541, 0.3825, 0.4271], ["O", 0.0995, 0.1309, 0.9813], ["La", 0.4107, 0.6271, 0.6673], ["O", 0.9946, 0.5244, 0.8126], ["Ta", 0.1522, 0.341, 0.7184], ["O", 0.9341, 0.2972, 0.9682], ["O", 0.3959, 0.9444, 0.8343], ["O", 0.7193, 0.8431, 0.7353], ["La", 0.8156, 0.9814, 0.777]]}, "structure_after_r2scan": {"lattice_angstrom": [[10.99, 0.0, 0.0], [0.0, 10.99, 0.0], [0.0, 0.0, 33.337]], "sites_fractional": [["Si", 0.9722, 0.9839, 0.4083], ["Si", 0.2677, 0.2707, 0.4106], ["Si", 0.0365, 0.5049, 0.4138], ["Si", 0.2311, 0.7237, 0.4122], ["Si", 0.5315, 0.0258, 0.413], ["Si", 0.746, 0.2171, 0.4122], ["Si", 0.4601, 0.4889, 0.4152], ["Si", 0.7746, 0.7766, 0.415], ["Ge", 0.1264, 0.3696, 0.3677], ["Si", 0.3848, 0.1294, 0.3733], ["Ge", 0.1218, 0.8697, 0.373], ["Si", 0.373, 0.6254, 0.3695], ["Ge", 0.625, 0.3773, 0.3804], ["Si", 0.8717, 0.1205, 0.366], ["Ge", 0.6273, 0.8725, 0.3723], ["Si", 0.8824, 0.6242, 0.378], ["Si", 0.9974, 0.2471, 0.328], ["Ge", 0.2533, 0.0017, 0.3317], ["Si", 0.9973, 0.7448, 0.3308], ["Ge", 0.2515, 0.5017, 0.3271], ["Si", 0.5046, 0.2557, 0.3315], ["Ge", 0.7456, 0.9958, 0.3268], ["Si", 0.4999, 0.7503, 0.3299], ["Ge", 0.7521, 0.5018, 0.3339], ["Si", 0.1236, 0.1264, 0.2885], ["Si", 0.3764, 0.3736, 0.2885], ["Si", 0.1236, 0.6264, 0.2885], ["Si", 0.3764, 0.8736, 0.2885], ["Si", 0.6236, 0.1264, 0.2885], ["Si", 0.8764, 0.3736, 0.2885], ["Si", 0.6236, 0.6264, 0.2885], ["Si", 0.8764, 0.8736, 0.2885], ["Si", 0.9986, 0.0014, 0.2482], ["Si", 0.2514, 0.2486, 0.2482], ["Si", 0.9986, 0.5014, 0.2482], ["Si", 0.2514, 0.7486, 0.2482], ["Si", 0.4986, 0.0014, 0.2482], ["Si", 0.7514, 0.2486, 0.2482], ["Si", 0.4986, 0.5014, 0.2482], ["Si", 0.7514, 0.7486, 0.2482], ["Ge", 0.1236, 0.3736, 0.207], ["Si", 0.3764, 0.1264, 0.207], ["Ge", 0.1236, 0.8736, 0.207], ["Si", 0.3764, 0.6264, 0.207], ["Ge", 0.6236, 0.3736, 0.207], ["Si", 0.8764, 0.1264, 0.207], ["Ge", 0.6236, 0.8736, 0.207], ["Si", 0.8764, 0.6264, 0.207], ["Si", 0.9986, 0.2486, 0.1648], ["Ge", 0.2514, 0.0014, 0.1648], ["Si", 0.9986, 0.7486, 0.1648], ["Ge", 0.2514, 0.5014, 0.1648], ["Si", 0.4986, 0.2486, 0.1648], ["Ge", 0.7514, 0.0014, 0.1648], ["Si", 0.4986, 0.7486, 0.1648], ["Ge", 0.7514, 0.5014, 0.1648], ["Si", 0.1236, 0.1264, 0.1236], ["Si", 0.3764, 0.3736, 0.1236], ["Si", 0.1236, 0.6264, 0.1236], ["Si", 0.3764, 0.8736, 0.1236], ["Si", 0.6236, 0.1264, 0.1236], ["Si", 0.8764, 0.3736, 0.1236], ["Si", 0.6236, 0.6264, 0.1236], ["Si", 0.8764, 0.8736, 0.1236], ["Si", 0.0051, 0.9961, 0.0829], ["Si", 0.2496, 0.2512, 0.0833], ["Si", 0.9994, 0.5008, 0.0842], ["Si", 0.2523, 0.7504, 0.0815], ["Si", 0.4962, 0.0033, 0.0812], ["Si", 0.748, 0.2493, 0.0829], ["Si", 0.5024, 0.4984, 0.0825], ["Si", 0.7429, 0.7547, 0.0846], ["Ge", 0.1201, 0.3747, 0.0417], ["Si", 0.3762, 0.1358, 0.0403], ["Ge", 0.128, 0.8717, 0.0371], ["Si", 0.3816, 0.627, 0.0416], ["Ge", 0.6206, 0.3658, 0.0386], ["Si", 0.8772, 0.1246, 0.0451], ["Ge", 0.6166, 0.8722, 0.0389], ["Si", 0.8747, 0.6328, 0.0479], ["Si", 0.0074, 0.2323, 0.0035], ["Ge", 0.2324, 0.0332, 0.997], ["Si", 0.9727, 0.7599, 0.0032], ["Ge", 0.2678, 0.4858, 0.0018], ["Si", 0.4734, 0.2702, 0.9946], ["Ge", 0.777, 0.98, 0.0028], ["Si", 0.5201, 0.722, 0.9972], ["Ge", 0.7465, 0.5167, 0.0051], ["La", 0.1068, 0.3389, 0.8305], ["Ta", 0.2284, 0.0427, 0.8175], ["O", 0.4723, 0.5155, 0.809], ["O", 0.1743, 0.9517, 0.5385], ["O", 0.1369, 0.1777, 0.7055], ["O", 0.9772, 0.27, 0.8834], ["O", 0.3689, 0.3709, 0.9826], ["O", 0.0058, 0.3799, 0.7403], ["O", 0.1827, 0.8035, 0.9454], ["O", 0.6274, 0.6796, 0.6762], ["O", 0.2988, 0.6784, 0.5368], ["Ta", 0.1278, 0.6598, 0.9255], ["O", 0.2122, 0.9232, 0.7794], ["Ta", 0.8501, 0.5847, 0.8045], ["O", 0.8964, 0.9713, 0.8748], ["O", 0.7469, 0.0363, 0.9538], ["Ta", 0.7089, 0.9941, 0.9006], ["O", 0.0295, 0.0625, 0.4462], ["O", 0.7032, 0.7378, 0.4544], ["O", 0.2174, 0.539, 0.9552], ["O", 0.865, 0.7384, 0.6248], ["O", 0.7714, 0.4247, 0.6748], ["La", 0.7393, 0.5583, 0.6303], ["O", 0.0932, 0.1406, 0.8047], ["O", 0.6941, 0.9046, 0.8367], ["Ta", 0.3286, 0.9663, 0.6701], ["O", 0.6295, 0.6229, 0.9874], ["La", 0.4126, 0.2792, 0.8933], ["O", 0.735, 0.1514, 0.8784], ["O", 0.28, 0.637, 0.8026], ["O", 0.7875, 0.6374, 0.8552], ["O", 0.875, 0.8847, 0.4258], ["Ta", 0.0169, 0.0463, 0.6994], ["O", 0.2838, 0.7842, 0.453], ["O", 0.1485, 0.2612, 0.6041], ["Ta", 0.8759, 0.8031, 0.8637], ["O", 0.9009, 0.7762, 0.8063], ["O", 0.1413, 0.6077, 0.4282], ["La", 0.2658, 0.9859, 0.4787], ["O", 0.4804, 0.7586, 0.9526], ["O", 0.0631, 0.7106, 0.6836], ["O", 0.2599, 0.6711, 0.8849], ["O", 0.2916, 0.5228, 0.6091], ["O", 0.568, 0.0069, 0.7759], ["O", 0.531, 0.7606, 0.7746], ["O", 0.0105, 0.7401, 0.8868], ["La", 0.6437, 0.6182, 0.9113], ["O", 0.1321, 0.4509, 0.5481], ["O", 0.294, 0.9736, 0.6134], ["O", 0.5642, 0.6594, 0.5415], ["O", 0.7491, 0.814, 0.9064], ["O", 0.0173, 0.5049, 0.9039], ["O", 0.8448, 0.2423, 0.4489], ["La", 0.5156, 0.759, 0.4835], ["O", 0.553, 0.2778, 0.8397], ["Ta", 0.024, 0.7026, 0.631], ["Ta", 0.9046, 0.392, 0.9178], ["O", 0.6412, 0.1201, 0.4271], ["O", 0.4019, 0.4526, 0.536], ["O", 0.7623, 0.3982, 0.8845], ["Ta", 0.2913, 0.8316, 0.568], ["O", 0.5195, 0.2224, 0.9523], ["O", 0.4781, 0.5027, 0.8939], ["O", 0.3985, 0.7428, 0.6027], ["Ta", 0.3655, 0.5414, 0.7636], ["O", 0.5451, 0.9844, 0.8993], ["O", 0.3479, 0.1553, 0.788], ["O", 0.4679, 0.9709, 0.4527], ["O", 0.5039, 0.5655, 0.7295], ["O", 0.2754, 0.0345, 0.9461], ["O", 0.1745, 0.954, 0.8638], ["O", 0.0295, 0.415, 0.4543], ["O", 0.5338, 0.5259, 0.6134], ["O", 0.5731, 0.2584, 0.7434], ["O", 0.2342, 0.1864, 0.8684], ["O", 0.1822, 0.9423, 0.6939], ["Ta", 0.4416, 0.5829, 0.5693], ["O", 0.2737, 0.3915, 0.7547], ["La", 0.12, 0.7568, 0.7528], ["O", 0.4123, 0.0887, 0.7003], ["O", 0.275, 0.6309, 0.7241], ["La", 0.3525, 0.8722, 0.9053], ["La", 0.2512, 0.5052, 0.4953], ["O", 0.981, 0.9214, 0.7358], ["Ta", 0.4755, 0.1297, 0.7527], ["O", 0.7772, 0.1907, 0.7972], ["La", 0.7829, 0.332, 0.7327], ["Ta", 0.15, 0.4317, 0.6028], ["Ta", 0.5335, 0.8643, 0.8198], ["La", 0.087, 0.0751, 0.5867], ["O", 0.0021, 0.6641, 0.9683], ["O", 0.4616, 0.5659, 0.4563], ["O", 0.8809, 0.1334, 0.7178], ["Ta", 0.717, 0.281, 0.8407], ["O", 0.1984, 0.2252, 0.4525], ["O", 0.2789, 0.4299, 0.8566], ["O", 0.1662, 0.4202, 0.6686], ["O", 0.8865, 0.8692, 0.9867], ["O", 0.3969, 0.8995, 0.529], ["O", 0.1317, 0.7881, 0.5964], ["O", 0.7806, 0.426, 0.8063], ["La", 0.0776, 0.0827, 0.9057], ["Ta", 0.6434, 0.7053, 0.7311], ["O", 0.4945, 0.7344, 0.8574], ["O", 0.0104, 0.5336, 0.6166], ["Ta", 0.3739, 0.5719, 0.8538], ["O", 0.9893, 0.0215, 0.6454], ["O", 0.7941, 0.4915, 0.9544], ["Ta", 0.0141, 0.2335, 0.4656], ["O", 0.4112, 0.8317, 0.6822], ["O", 0.7734, 0.6091, 0.7523], ["O", 0.0196, 0.2023, 0.5174], ["O", 0.355, 0.3828, 0.4271], ["O", 0.0989, 0.1307, 0.9838], ["La", 0.4057, 0.6237, 0.666], ["O", 0.0089, 0.5441, 0.8047], ["Ta", 0.1487, 0.3444, 0.7166], ["O", 0.9428, 0.2949, 0.965], ["O", 0.3993, 0.9574, 0.8342], ["O", 0.7182, 0.852, 0.7313], ["La", 0.8127, 0.9895, 0.7747]]}, "definitions": "The barrier for holes is the channel's valence edge less the insulator's, and that for electrons is the insulator's conduction edge less the channel's. By our own rule, the glass's valence edge passes over one filled level for every 20 anions, which in oxides usually puts it 0.2 to 0.7 eV under the highest, and with nitrogen can put it further. Its conduction edge passes over up to as many empty levels that are spread over fewer than ten atoms.", "run_times": ["r²SCAN and HSE06 on the channel's crystal in our DFT code (8 atoms): 120 s on 16 vCPUs (Intel Xeon).", "melt, quench and vibrations of the glass with PET-MAD, 6 runs (93 atoms): 1,301 to 1,402 s each on 4 vCPUs (AMD EPYC).", "r²SCAN relaxation of the glass in our DFT code, 6 runs (93 atoms): 274 to 782 s each on 16 vCPUs (AMD EPYC, Intel Xeon).", "levels of the glass in our DFT code, once with HSE06 and twice with dielectric-dependent PBE0, 6 runs (93 atoms): 253 to 1,895 s each on 16 vCPUs (AMD EPYC, Intel Xeon).", "melt and quench of the insulator on the channel with PET-MAD, 10 runs (209 atoms): 513 to 1,065 s each on 16 vCPUs (AMD EPYC, Intel Xeon).", "r²SCAN relaxation of the stack in our DFT code, 10 runs (209 atoms): 185 to 395 s each on 16 vCPUs (AMD EPYC, Intel Xeon)."]}